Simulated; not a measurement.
{"formula": "Ba2SrOsO6", "space_group": "I4/m", "property": "orbital make-up of the electronic states", "method": {"name": "r²SCAN, with Löwdin's projections of the states", "program": "our DFT code", "known_error": "In our tests on 61 crystals, our DFT code and VASP agreed within 0.05 eV on a centre and 1 point on a share nine times in ten, but another choice of orbitals often changes a share by 10 to 60% of itself, and typically moves a centre by 0.1 eV, or by 0.3 for an early metal's d and 0.7 for a metal's p."}, "notes": ["Our DFT code projects the states on free atoms' orbitals, made orthogonal by Löwdin's method, and our own script averages over energy, so counts and shares are approximate.", "A shell's centre is the mean energy of the middle 80% of its filled states, over all its element's atoms, and its marks are the means around their 10% and 90% points. Its count includes its share of the bonds, so a formally empty shell has one too.", "What a shell has below the lowest energy that is counted, as in the 2s bands of N, O and F, is left out, so its count can be short.", "Energies are from the Fermi level, and states are counted down to −12 eV, or −17 for Ba 5p. A shell may have gaps between its marks, so its centre is a mean and needn't be a level. Weight in a distant band can pull a mark far out, and the centre too.", "Densities of states are of both spins, and are converged to about 5%, except beside narrow peaks and in dips. Those at the Fermi level are averaged over about 0.1 eV, so beside a steep edge they take in its tail.", "The rest of the states lies in shells that aren't named, such as most elements' outer s, or in no orbital, as between the atoms. Most metals' empty p shells aren't projected on, so their neighbours' counts and shares take in part of that weight.", "The empty d shells of Ba and Sr are projected on for the shares, and not for the counts.", "The d shells of Ba and Sr are wide enough to take in part of the neighbours' states, so their weight at the Fermi level can be too high.", "These states are calculated without spin–orbit coupling, which would split Ba 5p and Os 5d.", "The remaining notes are on the crystal's structure and ground state.", "Without a U, r²SCAN can turn an insulating oxide or halide with moments into a metal.", "The magnetic orders were compared without spin–orbit coupling, which is strong on Os, and can change which is lowest.", "r²SCAN can give a metal moments that are too large, or that the real one lacks, and can choose the wrong order."], "caution": "The crystal's structure or ground state is in some doubt; see the notes after the results.", "values": {"filled_shells": {"Ba 5p": {"electrons_per_atom": 5.9, "centre_eV": -12.27, "lower_mark_eV": -12.5, "upper_mark_eV": -11.8}, "Os 5d": {"electrons_per_atom": 5.0, "centre_eV": -5.23, "lower_mark_eV": -6.4, "upper_mark_eV": -0.1}, "O 2p": {"electrons_per_atom": 5.0, "centre_eV": -3.25, "lower_mark_eV": -5.9, "upper_mark_eV": -1.7}}, "states_at_the_fermi_level_per_eV_per_atom": null, "mean_states_per_eV_per_atom_in_ranges_from_the_fermi_level": {"−1.5 to 0 eV": 0.13, "−0.3 to 0 eV": 0.64, "0 to 0.3 eV": 0.15, "0 to 1.5 eV": 0.27}, "shares_at_the_fermi_level_percent": {"Os 5d": 45, "O 2p": 44, "Ba 5d": 5, "Sr 4d": 3, "the rest": 3}, "states_at_the_fermi_level_per_eV_per_atom_of_its_element": null}, "structure": {"cell": {"a": 5.983, "c": 8.736}, "sites": [["Ba", "4d", 0, 0.5, 0.25], ["Sr", "2a", 0, 0, 0], ["Os", "2b", 0, 0, 0.5], ["O", "4e", 0, 0, 0.2752], ["O", "8h", 0.231, 0.3297, 0]], "relaxed_in": "r²SCAN", "starting_structure": "a calculated one from the Open Quantum Materials Database"}, "ground_state": {"method": "r²SCAN", "program": "our DFT code", "energy_above_hull_meV_per_atom": 0, "magnetic_order": "antiferromagnetic"}, "notes_on_the_results": {"notes": ["No value is given for the states at the Fermi level, since the states vary too steeply with energy there for an average to describe them.", "Within 1.5 eV of the Fermi level the density of states, per eV and atom and averaged over about 0.1 eV, is highest (0.89) at +1.35 eV. It stays above half of that from +1.23 to +1.48 eV. Unaveraged, it is under 0.002, as in a gap or a very light band, from about −1.56 to −0.41 eV.", "The remaining notes are on the crystal's structure and ground state.", "The Os ions lie on a symmetry axis and, by a rough count from the net moment, may have their d level partly filled. Uniform strains that split it led to no clearly lower state, but no run started from a Jahn–Teller distortion that alternates from ion to ion. So r²SCAN could have missed a gap that needs such a distortion, or an order of the orbitals or charges."]}, "run_times": {"this_property": ["Our DFT code, r²SCAN single point with density of states, 2 runs (20 atoms, 144 k-points, 968-point k-mesh for the density of states, spin-polarised): 78 to 84 s each on 16 vCPUs (AMD EPYC).", "Of these, the runs added for the analysis of the shells (methods run: r²SCAN) used 21 vCPU-minutes.", "Of these, the runs added for the analysis of the Fermi level (methods run: r²SCAN) used 22 vCPU-minutes.", "A calculation may also rest on runs that weren't added for it."]}}